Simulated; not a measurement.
{"formula": "SrCa2Ag4", "space_group": "Immm", "property": "Bader charges", "method": {"name": "r²SCAN, with Bader's analysis of the density", "program": "our DFT code", "known_error": "In our tests on over 100 crystals, our DFT code's and VASP's mean charges of an element differed by 0.01 e in the median, and by about 0.3 e at most, in perchlorates, where our DFT code's match a calculation with all the electrons."}, "notes": ["Sites are numbered by element in the order of the structure's list, and are given only where an element's atoms differ by 0.05 e or more.", "A Bader charge is not an oxidation state: in a salt it's usually smaller, and in an alloy it also counts how the atoms share the space.", "Our own script averages the atoms' charges, and gives any maximum of the density on a bond between two like atoms of a non-metal or metalloid to those atoms.", "Electrons between the atoms, as in an electride, count as an atom's unless the density has a maximum there."], "values": {"mean_charges_e": {"Sr": 1.4, "Ca": 1.35, "Ag": -1.03}, "charges_of_unlike_sites_e": {"Ag1": -0.82, "Ag2": -1.23}, "mean_basin_volumes_Å3": {"Sr": 20.7, "Ca": 16.3, "Ag": 33.6}}, "structure": {"cell": {"a": 4.101, "b": 4.618, "c": 19.817}, "sites": [["Sr", "2a", 0, 0, 0], ["Ca", "4j", 0.5, 0, 0.3116], ["Ag", "4i", 0, 0, 0.4306], ["Ag", "4j", 0.5, 0, 0.1487]], "relaxed_in": "r²SCAN", "starting_structure": "a calculated one from the Alexandria database"}, "ground_state": {"method": "r²SCAN", "program": "our DFT code", "energy_above_hull_meV_per_atom": 10, "magnetic_order": "none"}, "run_times": {"this_property": ["Our DFT code, r²SCAN single point with Bader charges (7 atoms, 480 k-points): 24 s on 4 vCPUs (AMD EPYC)."]}}